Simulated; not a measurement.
{"material": "WSeS on Mo₀.₇₅W₀.₂₅Se₂", "family": "stacked monolayers of transition-metal dichalcogenides", "design": {"first": "Mo0.75W0.25Se2", "second": "WSeS"}, "what": "The band offsets of one monolayer on another. The barrier for an electron is the second sheet's conduction edge less the first's, and for a hole the first's valence edge less the second's. Where a sheet's two faces are of different elements, the one named last faces the other sheet. A polar sheet's free structure may be given either way up. No sheet's stability was tested. Structures are Cartesian, in Å.", "method": "Each free sheet is relaxed in r²SCAN+rVV10 within its structure type, after a rough relaxation in PBEsol. Its band edges against the vacuum are HSE06's, with r²SCAN's shift by spin–orbit coupling. A slightly strained common cell, relaxed in r²SCAN+rVV10, adds the dipole that joining makes. It stands for a twisted or incommensurate stack, on which the spacing and binding depend. The sheets' mixing of states and screening of each other are left out, as are excitons, and an alloy is one ordered cell. All is in VASP, without spin polarisation.", "check_against_measurements": {"summary": "Five measured barriers for electrons, all between dichalcogenides of Mo, W or Pt, were missed by 0.07 eV on average, and the difference between two that share a sheet by 0.13 eV, against 0.29 for predicting no change. Three are differences of excitons' energies that neglect their binding, so are probably too small (Baranowski 2017, Catanzaro 2023, Zhao 2024), one is converted from a valence offset (Li 2021, with Goryca 2019's gaps), and the only one from tunnelling spectra was missed by 0.26 eV (Zhang 2025). No polar sheet, no sheet of Zr, Hf or Pd, and no gap or binding energy was checked.", "properties": {"barrier for electrons": {"bar": "missed, with only five measured junctions and four independent changes, where it asks for six of each (their error in a change was 0.13 eV, against 0.29 for predicting none)", "least_change_taken_as_resolved": "0.3 eV"}}, "failed": {"barrier for holes": "an error in a change of 1.12 eV, against a bar of 0.35 and 1.07 for predicting no change, mostly through three doubtful measurements among nine"}}, "caution": "Some of these results are doubtful; see the notes after them.", "first": {"name": "Mo0.75W0.25Se2", "formula": "Mo3WSe8", "structure_type": "trigonal prisms, with the metals ordered in a 2×2 cell", "edges_against_the_facing_vacuum_eV": {"r2SCAN": {"valence": -5.492, "conduction": -3.923}, "HSE06": {"valence": -5.688, "conduction": -3.773}, "HSE06_with_spin_orbit_shift": {"valence": -5.556, "conduction": -3.78}}, "edges_in_this_cell's_zone": ["K", "K"], "gap_eV": 1.776, "least_direct_gap_eV": 1.776, "vacuum_rise_from_far_to_facing_side_eV": -0.0, "before_relaxing": {"symbols": ["Se", "Mo", "Se", "Se", "Mo", "Se", "Se", "Mo", "Se", "Se", "W", "Se"], "cell": [[6.7072, 0.0, 0.0], [-3.3536, 5.808606, 0.0], [0.0, 0.0, 17.349461]], "positions": [[-0.0, 1.936202, 7.0], [0.0, 0.0, 8.674731], [-0.0, 1.936202, 10.349461], [-1.6768, 4.840505, 7.0], [-1.6768, 2.904303, 8.674731], [-1.6768, 4.840505, 10.349461], [3.3536, 1.936202, 7.0], [3.3536, 0.0, 8.674731], [3.3536, 1.936202, 10.349461], [1.6768, 4.840505, 7.0], [1.6768, 2.904303, 8.674731], [1.6768, 4.840505, 10.349461]]}, "relaxed": {"symbols": ["Se", "Mo", "Se", "Se", "Mo", "Se", "Se", "Mo", "Se", "Se", "W", "Se"], "cell": [[6.615529, 0.0, 0.0], [-3.307764, 5.729216, 0.0], [0.0, 0.0, 17.323961]], "positions": [[0.001049, 1.910344, 7.00189], [-3.303195, 5.726578, 8.661981], [0.001049, 1.910344, 10.322072], [-1.653882, 4.774347, 7.0], [-1.653882, 2.869885, 8.661981], [-1.653882, 4.774347, 10.323961], [3.306716, 1.910344, 7.00189], [-0.00457, 5.726578, 8.661981], [3.306716, 1.910344, 10.322072], [1.653882, 4.773136, 7.00189], [1.653882, 2.864608, 8.661981], [1.653882, 4.773136, 10.322072]]}}, "second": {"name": "WSeS", "formula": "WSeS", "structure_type": "trigonal prisms, like MoS₂", "edges_against_the_facing_vacuum_eV": {"r2SCAN": {"valence": -5.966, "conduction": -4.127}, "HSE06": {"valence": -6.168, "conduction": -3.981}, "HSE06_with_spin_orbit_shift": {"valence": -5.938, "conduction": -4.034}}, "edges_in_this_cell's_zone": ["K", "K"], "gap_eV": 1.904, "least_direct_gap_eV": 1.904, "vacuum_rise_from_far_to_facing_side_eV": 0.709, "before_relaxing": {"symbols": ["S", "W", "Se"], "cell": [[3.1702, 0.0, 0.0], [-1.5851, 2.745474, 0.0], [0.0, 0.0, 17.387262]], "positions": [[0.0, 1.830316, 7.0], [0.0, 0.0, 8.583144], [0.0, 1.830316, 10.387262]]}, "relaxed": {"symbols": ["S", "W", "Se"], "cell": [[3.237731, 0.0, 0.0], [-1.618866, 2.803957, 0.0], [0.0, 0.0, 17.230382]], "positions": [[-0.0, 1.869305, 7.0], [-0.0, 0.0, 8.529773], [-0.0, 1.869305, 10.230382]]}}, "alignment": "type II, with electrons in WSeS and holes in Mo₀.₇₅W₀.₂₅Se₂, 1.55 eV apart", "barriers_from_first_into_second_eV": {"electron": -0.23, "hole": 0.357}, "stack": {"principal_strains": [[0.0094, 0.0094], [-0.0092, -0.0092]], "spacing_A": 3.467, "rigid_binding_meV_per_A2": 17.47, "rise_of_second_sheet_by_the_dipole_eV": 0.024, "before_relaxing": {"symbols": ["Se", "Mo", "Se", "Se", "Mo", "Se", "Se", "Mo", "Se", "Se", "W", "Se", "Se", "Mo", "Se", "Se", "Mo", "Se", "Se", "Mo", "Se", "Se", "W", "Se", "Se", "Mo", "Se", "Se", "Mo", "Se", "Se", "Mo", "Se", "Se", "W", "Se", "S", "W", "Se", "S", "W", "Se", "S", "W", "Se", "S", "W", "Se", "S", "W", "Se", "S", "W", "Se", "S", "W", "Se", "S", "W", "Se", "S", "W", "Se", "S", "W", "Se", "S", "W", "Se", "S", "W", "Se", "S", "W", "Se"], "cell": [[11.566619, 0.0, 0.0], [-5.78331, 10.016987, 0.0], [0.0, 0.0, 23.893343]], "positions": [[1.92838, 6.676933, 7.00189], [5.780646, 10.012375, 8.661981], [1.92838, 6.676933, 10.322072], [4.819424, 8.347489, 7.0], [2.896981, 8.347489, 8.661981], [4.819424, 8.347489, 10.323961], [1.928381, 3.340054, 7.00189], [5.780646, 6.682605, 8.661981], [1.928381, 3.340054, 10.322072], [4.818202, 5.008494, 7.00189], [2.891654, 5.008494, 8.661981], [4.818202, 5.008494, 10.322072], [-3.85493, 10.015928, 7.00189], [5.780646, 3.334384, 8.661981], [-3.85493, 10.015928, 10.322072], [4.819425, 1.669498, 7.0], [2.896981, 1.669498, 8.661981], [4.819425, 1.669498, 10.323961], [-3.854929, 6.67905, 7.00189], [5.780647, 0.004614, 8.661981], [-3.854929, 6.67905, 10.322072], [-0.965108, 8.34749, 7.00189], [-2.891656, 8.34749, 8.661981], [-0.965108, 8.34749, 10.322072], [7.71169, 3.337937, 7.00189], [-0.002664, 6.673379, 8.661981], [7.71169, 3.337937, 10.322072], [-0.963885, 5.008494, 7.0], [-2.886328, 5.008493, 8.661981], [-0.963885, 5.008494, 10.323961], [7.71169, 0.001059, 7.00189], [-0.002663, 3.343609, 8.661981], [7.71169, 0.001059, 10.322072], [10.601512, 1.669499, 7.00189], [8.674964, 1.669498, 8.661981], [10.601512, 1.669499, 10.322072], [8.317659, 1.197383, 13.662961], [9.652269, 2.481612, 15.192734], [8.317659, 1.197383, 16.893343], [6.093309, 3.508996, 13.662961], [7.427919, 4.793225, 15.192734], [6.093309, 3.508996, 16.893343], [5.203569, 0.426846, 13.662961], [6.538179, 1.711075, 15.192734], [5.203569, 0.426846, 16.893343], [3.868959, 5.820608, 13.662961], [5.203569, 7.104837, 15.192734], [3.868959, 5.820608, 16.893343], [2.979219, 2.738458, 13.662961], [4.313829, 4.022687, 15.192734], [2.979219, 2.738458, 16.893343], [-3.693831, 9.673295, 13.662961], [3.42409, 0.940537, 15.192734], [-3.693831, 9.673295, 16.893343], [1.644609, 8.13222, 13.662961], [2.979219, 9.41645, 15.192734], [1.644609, 8.13222, 16.893343], [0.754869, 5.050071, 13.662961], [2.089479, 6.3343, 15.192734], [0.754869, 5.050071, 16.893343], [-0.134871, 1.967921, 13.662961], [1.19974, 3.25215, 15.192734], [-0.134871, 1.967921, 16.893343], [4.758698, 8.902758, 13.662961], [0.31, 0.17, 15.192734], [4.758698, 8.902758, 16.893343], [-1.469481, 7.361683, 13.662961], [-0.134871, 8.645912, 15.192734], [-1.469481, 7.361683, 16.893343], [9.207398, 4.279533, 13.662961], [-1.02461, 5.563762, 15.192734], [9.207398, 4.279533, 16.893343], [6.983048, 6.591146, 13.662961], [-3.24896, 7.875375, 15.192734], [6.983048, 6.591146, 16.893343]]}, "relaxed": {"symbols": ["Se", "Mo", "Se", "Se", "Mo", "Se", "Se", "Mo", "Se", "Se", "W", "Se", "Se", "Mo", "Se", "Se", "Mo", "Se", "Se", "Mo", "Se", "Se", "W", "Se", "Se", "Mo", "Se", "Se", "Mo", "Se", "Se", "Mo", "Se", "Se", "W", "Se", "S", "W", "Se", "S", "W", "Se", "S", "W", "Se", "S", "W", "Se", "S", "W", "Se", "S", "W", "Se", "S", "W", "Se", "S", "W", "Se", "S", "W", "Se", "S", "W", "Se", "S", "W", "Se", "S", "W", "Se", "S", "W", "Se"], "cell": [[11.566619, 0.0, 0.0], [-5.78331, 10.016987, 0.0], [0.0, 0.0, 24.024643]], "positions": [[1.928814, 6.676145, 7.003106], [5.779565, 10.011634, 8.651718], [1.929418, 6.67429, 10.306654], [4.819486, 8.347418, 7.0], [2.896972, 8.346683, 8.653078], [4.819791, 8.343555, 10.301138], [1.928764, 3.340837, 7.002981], [5.781038, 6.682168, 8.652229], [1.926159, 3.34204, 10.30492], [4.81739, 5.008617, 7.002945], [2.891775, 5.008408, 8.654953], [4.819613, 5.005899, 10.304771], [-3.854565, 10.015201, 7.002391], [5.780772, 3.333847, 8.652866], [-3.855575, 10.018138, 10.297512], [4.81933, 1.669511, 7.000422], [2.897602, 1.670822, 8.652528], [4.819345, 1.672275, 10.308269], [-3.854376, 6.679851, 7.002602], [5.780255, 0.005808, 8.653026], [-3.850548, 6.679739, 10.300654], [-0.965983, 8.347417, 7.00289], [-2.890741, 8.347944, 8.653366], [-0.96392, 8.351086, 10.303953], [7.712241, 3.337217, 7.003028], [-0.002672, 6.672857, 8.654115], [7.712391, 3.336212, 10.306733], [-0.963745, 5.008489, 7.000532], [-2.884771, 5.007951, 8.65301], [-0.963963, 5.009264, 10.309465], [7.712112, 0.001597, 7.002984], [-0.00355, 3.344481, 8.653453], [7.71089, 0.000773, 10.305293], [10.600778, 1.669374, 7.002741], [8.674015, 1.669086, 8.653889], [10.596321, 1.66842, 10.302221], [8.31985, 1.198975, 13.768155], [9.65234, 2.48214, 15.310943], [8.318031, 1.197214, 17.023073], [6.091904, 3.508976, 13.767644], [7.427423, 4.793098, 15.311181], [6.093362, 3.508774, 17.023356], [5.204753, 0.42317, 13.768362], [6.538567, 1.710815, 15.309708], [5.203454, 0.426791, 17.02279], [3.866684, 5.822563, 13.769826], [5.202424, 7.105489, 15.31312], [3.86958, 5.820768, 17.023172], [2.981088, 2.737815, 13.769177], [4.314168, 4.022806, 15.310277], [2.979415, 2.738453, 17.022852], [-3.693174, 9.669983, 13.777811], [3.425084, 0.94039, 15.311151], [-3.693674, 9.673438, 17.024643], [1.643615, 8.132803, 13.768801], [2.978172, 9.417161, 15.311668], [1.644206, 8.132759, 17.023637], [0.756346, 5.050728, 13.767847], [2.089334, 6.334975, 15.31098], [0.755395, 5.049694, 17.023784], [-0.131995, 1.970222, 13.772453], [1.20086, 3.252785, 15.311094], [-0.135113, 1.968228, 17.023731], [4.75785, 8.906173, 13.776924], [0.309525, 0.170773, 15.31411], [4.758557, 8.90287, 17.024375], [-1.471596, 7.358204, 13.770886], [-0.135468, 8.645077, 15.310792], [-1.47013, 7.361498, 17.023374], [-2.358729, 4.280287, 13.768359], [-1.023828, 5.562878, 15.311308], [-2.358827, 4.279701, 17.023361], [6.978906, 6.590922, 13.775122], [-3.249582, 7.873731, 15.312932], [6.983273, 6.591355, 17.023733]]}}, "notes_on_the_results": {"warnings": ["One barrier is too near zero for this method to settle the type of alignment."]}, "run_times": ["r²SCAN+rVV10 relaxation of a free sheet in VASP, on 5×5 k-points (12 atoms): 1,054 s on 16 vCPUs (AMD EPYC).", "r²SCAN and HSE06 bands of a free sheet in VASP, on 6×6 k-points (12 atoms): 244 s on 60 vCPUs (AMD EPYC).", "r²SCAN bands of a free sheet with spin–orbit coupling in VASP, on 6×6 k-points (12 atoms): 216 s on 60 vCPUs (AMD EPYC).", "r²SCAN+rVV10 relaxation of a free sheet in VASP, on 10×10 k-points (3 atoms): 328 s on 16 vCPUs (Intel Xeon).", "r²SCAN and HSE06 bands of a free sheet in VASP, on 18×18 k-points (3 atoms): 591 s on 16 vCPUs (AMD EPYC).", "r²SCAN bands of a free sheet with spin–orbit coupling in VASP, on 36×36 k-points (3 atoms): 524 s on 16 vCPUs (AMD EPYC).", "r²SCAN+rVV10 search for the stack's spacing in VASP, on 2×2 k-points (75 atoms): 1,461 s on 60 vCPUs (Intel Xeon).", "r²SCAN+rVV10 relaxation of the stack in VASP, on 2×2 k-points (75 atoms): 978 s on 60 vCPUs (Intel Xeon).", "r²SCAN+rVV10 energy and dipole of the stack in VASP, on 2×2 k-points (75 atoms): 923 s on 60 vCPUs (AMD EPYC).", "r²SCAN+rVV10 energy and dipole of the stack's lower sheet in VASP, on 2×2 k-points (36 atoms): 2,611 s on 60 vCPUs (Intel Xeon).", "r²SCAN+rVV10 energy and dipole of the stack's upper sheet in VASP, on 2×2 k-points (39 atoms): 289 s on 60 vCPUs (Intel Xeon)."]}